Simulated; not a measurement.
{"formula": "EuMg3Ge3", "space_group": "Cmcm", "property": "Bader charges", "method": {"name": "r²SCAN, with Bader's analysis of the density", "program": "our DFT code", "known_error": "In our tests on over 100 crystals, our DFT code's and VASP's mean charges of an element differed by 0.01 e in the median, and by about 0.3 e at most, in perchlorates, where our DFT code's match a calculation with all the electrons."}, "notes": ["Sites are numbered by element in the order of the structure's list, and are given only where an element's atoms differ by 0.05 e or more.", "A Bader charge is not an oxidation state: in a salt it's usually smaller, and in an alloy it also counts how the atoms share the space.", "Our own script averages the atoms' charges, and gives any maximum of the density on a bond between two like atoms of a non-metal or metalloid to those atoms.", "Electrons between the atoms, as in an electride, count as an atom's unless the density has a maximum there.", "The remaining notes are on the crystal's structure and ground state.", "r²SCAN puts Eu's filled 4f levels too high, which narrows the gap of a compound of divalent Eu or closes it, and its volume can be 5% too small.", "r²SCAN can choose the wrong magnetic order in a metal."], "values": {"mean_charges_e": {"Eu": 1.3, "Mg": 1.53, "Ge": -1.97}, "charges_of_unlike_sites_e": {"Ge1": -3.08, "Ge2": -2.14, "Ge3": -0.68}, "mean_basin_volumes_Å3": {"Eu": 21.9, "Mg": 7.2, "Ge": 37.6}}, "structure": {"cell": {"a": 4.484, "b": 30.785, "c": 4.531}, "sites": [["Eu", "4c", 0, 0.0551, 0.25], ["Mg", "4c", 0, 0.6462, 0.25], ["Mg", "4c", 0, 0.7499, 0.25], ["Mg", "4c", 0, 0.8531, 0.25], ["Ge", "4c", 0, 0.1984, 0.25], ["Ge", "4c", 0, 0.4025, 0.25], ["Ge", "4c", 0, 0.4823, 0.25]], "relaxed_in": "r²SCAN", "starting_structure": "a calculated one from the Materials Project"}, "ground_state": {"method": "r²SCAN", "program": "our DFT code", "energy_above_hull_meV_per_atom": 10, "magnetic_order": "antiferromagnetic"}, "run_times": {"this_property": ["Our DFT code, r²SCAN single point with Bader charges (14 atoms, 432 k-points, spin-polarised): 1.9 min on 16 vCPUs (AMD EPYC)."]}}